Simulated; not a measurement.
{"step": "(CH3)3CN* → CH3C(CH2)(CH3)N* + H*", "face": "Mo₃Si(110)", "about": "Part of a network of reactions for the thermal atomic layer deposition of Mo3Si on itself. The slab was cut from the crystal at rev-vdW-DF2's lattice (a = 4.891 Å), and is 6.7 Å thick, with its lowest 44% of atoms held and Si outermost. In rev-vdW-DF2 it had the lowest surface energy of 15 endings of 5 low-index faces that aren't polar, each in its smallest cell, at chemical potentials midway between those of the film's equilibria with its two neighbouring solids. In rev-vdW-DF2's tests of this slab with Cl, CO and an adatom, a finer k-mesh than the energies' moved an energy of adsorption by up to 0.008 eV (0.5%), a wider cell (where the site was the same) by 0.005 eV (0.3%), and more held layers by 0.05 eV (3.1%), where the percentages are of those energies' mean size.", "method": "Plane-wave PAW DFT in our DFT code. rev-vdW-DF2 made the structures and vibrations, from starts that learned potentials proposed, and r²SCAN+rVV10, optB88-vdW and RPBE are single points on those structures. optB88-vdW is close kin to rev-vdW-DF2, so their agreement shows little, and RPBE has no dispersion, so it binds large fragments too weakly. A star marks what is adsorbed. Each fragment is alone in its cell on a clean face, where a film that grows is crowded and rough. Energies are electronic, with no zero-point energy unless they say so. The slab is Mo48Si24, with its lowest 32 atoms held, in a cell of 1.35 nm² by 25 Å, with a dipole correction. Its k-mesh is 2×2 shifted for structures and 3×3 shifted for energies, which are extrapolated from a Gaussian smearing of 0.2 eV. Each energy had a search for lower electronic states. rev-vdW-DF2's also tested for a magnet, and the other methods have spin only where it found one. Wavenumbers are with the slab held still, so by the reduced mass the stretch of a bond to one of its atoms is too low, by up to about half where that atom is much the lighter. Reactants and products are each at their lowest found, and apart, from runs that aren't among those timed here. Atoms count as bonded within 1.22 times the sum of their covalent radii plus 0.1 Å, and hollows of different stacking aren't told apart.", "search": "The learned potential PET-MAD began 18 scans and 40 guesses with the bonds half made, and refined the lowest, which it also tried at 24 other places. Another learned potential climbed from 32 copies of the lowest tops. DFT tried 4 of the lowest paths, and a lower one may exist. Moves between sites and conformers are taken to be faster than the step. One calculator jumped between all these structures, which is the likely cause of any warning on its trajectory's energy.", "known_errors": ["Against 15 barriers of small molecules on Ru, Rh, Ir and NiAl, derived from measurements (three are those of functionals that match molecular beams, one of them RPBE), the mean absolute error was 0.41 eV (46% of the mean size) in rev-vdW-DF2, 0.50 (55%) in r²SCAN+rVV10, 0.35 (39%) in optB88-vdW and 0.16 (18%) in RPBE. On average rev-vdW-DF2 put the 7 from the gas 0.56 eV (77%) too low, the 5 splittings on the surface 0.29 eV (31%) too low and the 3 recombinations 0.28 eV (22%) too high. In rev-vdW-DF2, 29 differences between them of over 0.2 eV (0.87 on average) were 58% off, and 86% had the right sign. So rev-vdW-DF2 missed our pass mark (0.2 eV and 25%, with differences under 50% off and 85% right in sign). RPBE met it. Trends between faces are barely tested. No measured case had a halogen, a precursor or a large ligand, or was on Mo or a silicide.", "A random 162 steps were searched again on PET-MAD alone, about three times as hard and from another seed. In rev-vdW-DF2 its top was over 0.1 eV lower (about 14% of a typical barrier) in 24, and that much higher in 11. Only 10 of the lower ones were converged saddles that lead to the products, and those were at most 0.5 eV lower.", "As a test of the program alone, VASP made r²SCAN+rVV10 single points on the same structures for 1099 steps of smaller fragments without spin. Its barriers differed from our DFT code's by a mean 0.004 eV (0.6% of their mean size), and by at most 0.03."], "outcome": "The top is a saddle that was converged on DFT's forces, with a negative curvature along its mode. DFT relaxations from its two sides gave the structures before and after it. Those could stop at 0.05 eV/Å, so either may be a shelf and no true minimum.", "top_above_the_reactants_eV": {"rev-vdW-DF2": 1.34, "r²SCAN+rVV10": 1.39, "optB88-vdW": 1.42, "RPBE": 1.47, "range": "0.13 eV, 9% of their mean size (0.08 eV without RPBE)"}, "reaction_energy_eV": {"rev-vdW-DF2": 0.27, "r²SCAN+rVV10": 0.25, "optB88-vdW": 0.37, "RPBE": 0.46, "range": "0.21 eV, 62% of their mean size (0.12 eV without RPBE)", "signs": "agree"}, "rates": {"about": "By transition-state theory, at kT/h over the highest in free energy of the top and the two sides, with no tunnelling, diffusion or count of equivalent paths. Where two fragments meet, a constant is per site, and is to be multiplied by both coverages. The adsorbate's atoms vibrate harmonically on a rigid slab, with imaginary modes and those under 50 cm⁻¹ raised to that, which understates the entropy of what is loosely bound.", "°C": [200, 300, 400], "forward": {"rev-vdW-DF2_zero_point_change_to_the_top_eV": -0.16, "rev-vdW-DF2_prefactor_over_the_top_at_300_°C_per_s": "1.6e+12", "log10_rate_constant_per_s": {"rev-vdW-DF2": [-0.4, 1.8, 3.4], "r²SCAN+rVV10": [-1.0, 1.4, 3.0], "optB88-vdW": [-1.3, 1.1, 2.8], "RPBE": [-1.8, 0.7, 2.4], "range": [1.4, 1.1, 1.0], "range_without_RPBE": [0.9, 0.7, 0.6]}}, "backward": {"rev-vdW-DF2_zero_point_change_to_the_top_eV": -0.04, "rev-vdW-DF2_prefactor_over_the_top_at_300_°C_per_s": "1.0e+13", "log10_rate_constant_per_s": {"rev-vdW-DF2": [2.0, 4.0, 5.4], "r²SCAN+rVV10": [1.3, 3.4, 4.9], "optB88-vdW": [2.3, 4.2, 5.6], "RPBE": [2.7, 4.6, 5.9], "range": [1.4, 1.2, 1.0], "range_without_RPBE": [1.0, 0.8, 0.7]}}}, "in_rev-vdW-DF2": {"apart": {"(CH3)3CN*": "N to 2 Mo and 1 Si", "CH3C(CH2)(CH3)N*": "C to 1 Si; N to 2 Mo and 1 Si", "H*": "H to 3 Mo"}, "along_the_path": {"before": {"eV_against_the_top_on_the_structures_mesh": -1.26, "parting_C1–H3_Å": 1.1, "bonded": "N to 2 Mo and 1 Si"}, "top": {"eV_against_the_top_on_the_structures_mesh": 0.0, "parting_C1–H3_Å": 1.63, "bonded": "C to 1 Mo; H to 1 Mo and 1 Si; N to 2 Mo and 1 Si"}, "after": {"eV_against_the_top_on_the_structures_mesh": -0.15, "parting_C1–H3_Å": 2.15, "bonded": "C to 1 Mo; H to 1 Mo and 1 Si; N to 2 Mo and 1 Si"}}, "at_the_top": {"bonds_to_the_slab_Å": {"C1–Mo(s)": [2.43], "H3–Si(s)": [1.77], "H3–Mo(s)": [1.83], "N14–Si(s)": [1.76], "N14–Mo(s)": [2.06, 2.44]}, "own_bonds_Å": {"C1–C5": 1.53, "C5–C6": 1.53, "C5–C10": 1.53, "C5–N14": 1.5}, "bader_charge_e": -1.6, "bader_charges_e": {"C1": -0.22, "C5": 0.34, "C6": 0.02, "C10": 0.01, "N14": -1.51}, "work_function_eV": {"clean": 4.7, "with_it": 4.25}, "d_band_centre_of_the_bonded_atoms_when_clean_eV": -0.28, "largest_move_of_a_slab_atom_Å": 0.26, "wavenumbers_cm-1": "711i 76 108 164 187 241 266 277 303 377 417 482 531 598 754 794 820 909 912 953 973 1019 1045 1121 1195 1221 1342 1361 1390 1420 1424 1438 1445 1541 2919 2936 2959 2987 3002 3006 3015 3022", "structure_Å": "C1 0.00 0.00 2.09; H2 -0.78 -0.48 2.69; H3 -1.22 0.11 1.02; H4 0.93 -0.55 2.25; C5 0.16 1.50 2.34; C6 -1.05 2.13 3.03; H7 -1.15 1.72 4.04; H8 -1.98 1.92 2.48; H9 -0.94 3.22 3.09; C10 1.43 1.81 3.14; H11 1.58 2.90 3.22; H12 2.31 1.37 2.66; H13 1.35 1.39 4.15; N14 0.31 2.07 0.96; Mo(s) 0.01 0.02 -0.34; Si(s) -2.44 0.84 -0.05; Mo(s) -0.71 3.03 -0.55; Si(s) 1.77 2.18 -0.02"}}, "run_times": ["a search for a fragment's poses with the learned potential PET-MAD (86 atoms): 795 s on 16 vCPUs (AMD EPYC).", "a search for a step's saddles with the learned potential PET-MAD (86 atoms): 1,090 s on 16 vCPUs (AMD EPYC).", "rev-vdW-DF2 search for a saddle and its ends in our DFT code, with the learned potential PET-MAD choosing the steps, 2 runs (86 atoms): 440 to 1,004 s each on 16 vCPUs (AMD EPYC).", "rev-vdW-DF2 relaxation of a slab in our DFT code (72 atoms): 31 s on 16 vCPUs (AMD EPYC).", "rev-vdW-DF2 single point on a slab in our DFT code, with a search for lower electronic states, 3 runs (72 to 86 atoms): 15 to 270 s each on 16 vCPUs (AMD EPYC).", "r²SCAN+rVV10 single point on a slab in our DFT code, with a search for lower electronic states, 2 runs (72 to 86 atoms): 108 to 232 s each on 16 vCPUs (AMD EPYC).", "optB88-vdW single point on a slab in our DFT code, with a search for lower electronic states, 2 runs (72 to 86 atoms): 43 to 80 s each on 16 vCPUs (AMD EPYC, Intel Xeon).", "RPBE single point on a slab in our DFT code, with a search for lower electronic states, 2 runs (72 to 86 atoms): 35 to 50 s each on 16 vCPUs (AMD EPYC).", "searches for saddles and their ends with a learned potential, and not DFT (86 atoms): 28 s on one shared H100.", "rev-vdW-DF2 force constants of an adsorbate by finite differences in our DFT code, 3 runs (86 atoms): 482 to 627 s each on 16 vCPUs (AMD EPYC, Intel Xeon)."]}